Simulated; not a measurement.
{"formula": "Rb5SiAs3", "space_group": "Pnma", "property": "relaxed structure and formation energy", "method": {"name": "r²SCAN+rVV10", "program": "dft"}, "notes": ["A learned potential took the relaxation's first steps, and DFT finished it. No distortion of lower symmetry was looked for, except any that an order of spins or orbitals brings, so the crystal may be unstable against one.", "The hull is built from a list of measured and predicted phases of these elements, in the same method. Most of those were relaxed by a learned potential and then loosely by DFT, which in a few left the potential's cell as it was.", "A label such as Rb1 counts that element's sites, in the structure's order.", "The formation energy is relative to bcc Rb, diamond Si and grey As.", "Our list of phases has no other structure of this formula, so none was compared."], "caution": "Some of these results are doubtful; see the notes after them.", "values": {"formation_energy_eV_per_atom": -0.576, "energy_above_hull_meV_per_atom": 0, "cohesive_energy_eV_per_atom": 2.59, "band_gap_eV": 0.83, "gap_is_direct": false, "least_direct_gap_eV": 0.94, "density_g_per_cm3": 3.71, "volume_Å3_per_atom": 33.8, "magnetic_order": "none", "dimensions_of_bonding": 3, "is_polar": false, "nearest_neighbours_Å": {"Si–As": 2.29, "Rb–As": 3.45, "Rb–Rb": 3.5}, "neighbours": {"Rb1": "8 Rb at 3.50 to 4.51 Å, 6 As at 3.68 to 3.86 Å and 1 Si at 4.52 Å [distorted RbAs₆ trigonal prism]", "Rb2": "5 As (1 at 3.58, 2 at 3.63 and 2 at 3.75 Å), 8 Rb at 3.71 to 4.51 Å and 2 Si at 3.72 Å", "Rb3": "5 As (4 at 3.45 to 3.54 and 1 at 4.00 Å) and 4 Rb (2 at 3.54, 1 at 3.71 and 1 at 3.95 Å)", "Rb4": "5 As (1 at 3.45, 2 at 3.52 and 2 at 3.73 Å), 6 Rb at 3.54 to 4.07 Å and 2 Si at 3.57 Å", "Rb5": "6 Rb (2 at 3.50 and 4 at 3.95 to 4.30 Å), 6 As at 3.52 to 4.08 Å and 2 Si at 3.73 Å [distorted RbAs₆ trigonal prism]", "Si": "3 As (2 at 2.29 and 1 at 2.31 Å) and 6 Rb (2 at 3.57, 2 at 3.72 and 2 at 3.73 Å) [SiAs₃ trigonal plane]", "As1, As2 and As3": "1 Si at 2.29 to 2.31 Å and 9 Rb at 3.45 to 4.08 Å"}, "lowest_mixture_of_other_formulas": [{"formula": "Rb2SiAs2", "space_group": "Ibam", "share_of_atoms": 0.556, "formation_energy_eV_per_atom": -0.584, "structure_is_from": "the Materials Project"}, {"formula": "Rb3As", "space_group": "P6_3cm", "share_of_atoms": 0.444, "formation_energy_eV_per_atom": -0.42, "structure_is_by_analogy": true}], "energy_above_that_mixture_meV_per_atom": -65}, "measured": ["Measured at an unlisted temperature: a = 14.169 Å, b = 5.671 Å and c = 15.479 Å (Zeitschrift für Kristallographie 197, 273, 1991; COD 1008464). The relaxed volume is 2.2% smaller. In the measured cell, the relaxed fractional coordinates put every atom within 0.04 Å of its measured place.", "Measured: volume 34.55 Å³/atom (diffraction)."], "structure": {"cell": {"a": 14.053, "b": 5.629, "c": 15.383}, "sites": [["Rb", "4c", 0.057, 0.25, 0.1529], ["Rb", "4c", 0.068, 0.25, 0.446], ["Rb", "4c", 0.1171, 0.25, 0.6827], ["Rb", "4c", 0.2834, 0.25, 0.2885], ["Rb", "4c", 0.3544, 0.25, 0.5449], ["Si", "4c", 0.2606, 0.25, 0.9254], ["As", "4c", 0.0993, 0.25, 0.9063], ["As", "4c", 0.3136, 0.25, 0.0659], ["As", "4c", 0.365, 0.25, 0.8097]], "relaxed_in": "r²SCAN+rVV10", "before_relaxation": {"source": "a measured one from the Crystallography Open Database", "space_group": "Pnma", "cell": {"a": 14.169, "b": 5.671, "c": 15.479}, "sites": [["Rb", "4c", 0.0558, 0.25, 0.1507], ["Rb", "4c", 0.0673, 0.25, 0.4448], ["Rb", "4c", 0.1156, 0.25, 0.6822], ["Rb", "4c", 0.2811, 0.25, 0.2874], ["Rb", "4c", 0.3538, 0.25, 0.5449], ["Si", "4c", 0.2599, 0.25, 0.9251], ["As", "4c", 0.1016, 0.25, 0.9049], ["As", "4c", 0.3137, 0.25, 0.0646], ["As", "4c", 0.3649, 0.25, 0.8105]]}}, "notes_on_the_results": {"notes": ["The relaxed crystal is itself among the listed phases, one from the Materials Project, and the Materials Project or the COD lists a sample in its space group.", "No moments survive from a start with parallel spins.", "The band gap is indirect, from a point near k = (0.33, 0, 0) to the zone-boundary point k = (0, 0.5, 0). The least direct gap lies at Γ. Here k is in the reciprocal axes of the conventional cell.", "At its size, the gap in r²SCAN+rVV10 is typically 20 to 40% too narrow, by our tests, and can be under half the real one."], "on_the_method": {"known_error": "On compounds with a large volume per atom in our tests, it missed measured formation enthalpies by 0.06 eV per atom and volumes by 1.7% on average. Its competing phases and elements may have used any of our builds. Put on one zero, their energies agreed within 0.13 meV per atom in nine of ten, but about one magnetic run in fifty ended in another state."}}, "run_times": {"relaxation_and_ground_state": ["The learned potential PET-MAD, first guess at the structure, which DFT may not use (36 atoms): 16 s on 4 vCPUs (Intel Xeon).", "r²SCAN+rVV10 single point, 2 runs (36 atoms): 16 s (32 k-points) and 21 s (8 k-points, spin-polarised) on 16 vCPUs (AMD EPYC).", "r²SCAN+rVV10 relaxation (36 atoms, 20 k-points, 6 steps): 37 s on 16 vCPUs (AMD EPYC).", "r²SCAN+rVV10 single point with band energies, 2 runs (36 atoms, 20 k-points): 29 s (bands at 46 k-points) and 31 s (bands at 24 k-points) on 16 vCPUs (AMD EPYC).", "Together these used 37 vCPU-minutes."]}}